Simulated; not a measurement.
{"formula": "Li7Cu2N3", "space_group": "R-3m", "property": "elastic stiffness", "method": {"name": "r²SCAN, from the stresses under strains of about 1% with the atoms relaxed, at 0 K", "program": "dft", "known_error": "In our tests of r²SCAN on semiconductors and insulators without moments, the bulk modulus was typically 6% from the measured one (167 crystals), and the shear modulus 4%, mostly too high (57). The strained cells have tetrahedra with Blöchl's correction."}, "notes": ["The constants are the independent ones, in Voigt's notation, with x along a and y in the plane of a and b.", "The first three moduli are a polycrystal's, as Hill's means of Reuss's and Voigt's bounds, and they give the sound speeds and the Debye temperature. The hydrostatic bulk modulus is a single crystal's, in the limit of zero pressure. The minimum conductivity is Cahill's estimate of what vibrations alone would carry in the same solid fully disordered, at high temperature, and isn't the crystal's.", "An elastically stable crystal can still have unstable vibrations."], "caution": "The crystal's structure or ground state is in some doubt; see the notes after the results.", "values": {"bulk_modulus_GPa": 71.5, "shear_modulus_GPa": 44.7, "young_modulus_GPa": 111, "poisson_ratio": 0.24, "elastically_stable": true, "elastic_constants_GPa": {"C11": 123, "C12": 28.3, "C13": 22.8, "C33": 292, "C44": 26.2, "C14": -0.2}, "density_g_per_cm3": 2.82, "hydrostatic_bulk_modulus_GPa": 66.9, "bulk_modulus_bounds_GPa": [66.9, 76.1], "shear_modulus_bounds_GPa": [38.6, 50.8], "universal_anisotropy_index": 1.7, "bulk_over_shear_modulus": 1.6, "young_moduli_along_x_y_z_GPa": [115, 115, 285], "linear_compressibilities_along_x_y_z_per_TPa": [6.26, 6.26, 2.45], "longitudinal_sound_speed_km_per_s": 6.82, "transverse_sound_speed_km_per_s": 3.98, "mean_sound_speed_km_per_s": 4.42, "debye_temperature_K": 597, "minimum_lattice_thermal_conductivity_W_per_m_K": 1.7}, "structure": {"cell": {"a": 6.331, "c": 11.074}, "sites": [["Li", "3a", 0, 0, 0], ["Li", "18g", 0.334, 0, 0.5], ["Cu", "6c", 0, 0, 0.3335], ["N", "3b", 0, 0, 0.5], ["N", "6c", 0, 0, 0.1676]], "relaxed_in": "r²SCAN", "starting_structure": "a calculated one from the Materials Project"}, "ground_state": {"method": "r²SCAN", "program": "dft", "energy_above_hull_meV_per_atom": 11, "magnetic_order": "none"}, "notes_on_the_results": {"notes": ["The remaining notes are on the crystal's structure and ground state.", "In r²SCAN, a gap as narrow as this crystal's is often half the real one, or less."]}, "run_times": {"this_property": ["r²SCAN relaxation in a fixed cell for the elastic constants, 4 runs (12 atoms, 13×13×13 k-mesh): from 27 s (5 steps) to 38 s (4 steps) on 16 vCPUs (Intel Xeon), summing to 2.2 min."]}}